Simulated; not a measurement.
{"formula": "Zr2N2Se", "space_group": "P6_3/mmc", "property": "surface energy and band edges", "of": {"face": "(1 0 -1 2)", "termination": "Zr, with N at 0.18 Å beneath it as cut"}, "method": {"name": "r²SCAN on a slab, with HSE06 for the band edges that are marked so", "program": "dft", "known_error": "In our tests on ten faces, ionisation energies were on average 0.4 eV off in HSE06 and 0.8 in r²SCAN, and up to 1.1 and 1.7 too low (MgO), and seven faces' affinities 0.3 and 0.4 eV off on average, and up to 0.9 and 1.2; the surface energy is untested."}, "notes": ["The band edges given are the crystal's own.", "The surface stress is rough: in our test on one face of a metal, it went from 0.8 to 1.9 N/m with the mesh and the thickness.", "The cut breaks 11.2 Zr–Se (2.92 Å) and 7.5 Zr–N (2.15 Å) bonds per nm², for the two new faces together.", "The slab is bare and stoichiometric. A learned potential (PET-OMat) chose its cut and starting positions, from which r²SCAN relaxed it, with its middle held. A reconstruction may have been missed."], "caution": "Some of these results are doubtful; see the notes after them.", "structure": {"cell": {"a": 3.653, "c": 13.259}, "sites": [["Zr", "4f", "1/3", "2/3", 0.0982], ["N", "4f", "1/3", "2/3", 0.5658], ["Se", "2b", 0, 0, 0.25]], "relaxed_in": "r²SCAN", "starting_structure": "a calculated one from the Materials Project", "slab": {"atoms": 60, "thickness_A": 17.1, "surface_cell": {"a": 3.65, "b": 14.69, "gamma": 90.0}}}, "values": {"surface_energy_J_per_m2": 1.55, "ionisation_energy_eV": 4.08, "electron_affinity_eV": 3.41, "ionisation_energy_hse06_eV": 4.26, "electron_affinity_hse06_eV": 3.1, "work_function_eV": 3.91, "gap_at_face_eV": 0.0, "tensile_surface_stress_averaged_over_directions_N_per_m": 0.7, "outer_atoms_move_out_from_slab_middle_A": {"Zr": -0.24}}, "ground_state": {"method": "r²SCAN", "program": "dft", "energy_above_hull_meV_per_atom": 0, "magnetic_order": "none"}, "notes_on_the_results": {"notes": ["The face has states of its own at the Fermi level. Moments or a larger reconstruction could open a gap and lower the energy.", "HSE06 was run on a mesh that is coarse for a slab with no gap, so its band edges are less sure.", "The remaining notes are on the crystal's structure and ground state.", "Learned potentials relaxed some other structures of this formula and put them higher, and DFT didn't calculate them, so one may still be lower.", "At its size, the gap in r²SCAN is typically 20 to 40% too narrow, by our tests, and can be under half the real one."]}, "run_times": {"this_property": ["The learned potential PET-OMat, first guess at the structure, which DFT may not use (10 atoms): 12 s on 4 vCPUs (Intel Xeon).", "The learned potential PET-OMat, screening and relaxations of candidate slabs, 3 runs (at most 128 atoms): from 74 s (1 face) to 5.3 min (14 faces) on 16 vCPUs (AMD EPYC), summing to 8.2 min.", "r²SCAN relaxation in a fixed cell, 2 runs (cell with vacuum): 38 s (20 atoms, 28 k-points, 6 steps) and 2.5 min (40 atoms, 14 k-points, 7 steps) on 4 vCPUs.", "r²SCAN relaxation in a fixed cell, 5 runs (cell with vacuum): from 42 s (40 atoms, 14 k-points, 5 steps) to 77 s (60 atoms, 30 k-points, 6 steps) on 16 vCPUs (AMD EPYC), summing to 4.9 min.", "r²SCAN single point, 6 runs: from 12 s (10 atoms, 264 k-points) to 2.1 min (10 atoms, 1,380 k-points) on 4 vCPUs, summing to 5.0 min.", "r²SCAN single point, 6 runs (cell with vacuum): from 14 s (40 atoms, 24 k-points) to 85 s (60 atoms, 60 k-points) on 16 vCPUs (AMD EPYC), summing to 4.1 min.", "r²SCAN single point with band energies, 3 runs (cell with vacuum): from 66 s (40 atoms, 40 k-points, bands at 26 k-points) to 89 s (60 atoms, 60 k-points, bands at 21 k-points) on 16 vCPUs (AMD EPYC), summing to 3.9 min.", "r²SCAN single point with band energies, 2 runs (10 atoms, bands at 1 k-point): 8 s (128 k-points) and 8 s (192 k-points) on 4 vCPUs (AMD EPYC).", "HSE06 single point with band energies (10 atoms, 128 k-points, bands at 1 k-point): 23 s on 16 vCPUs (AMD EPYC).", "HSE06 single point, 3 runs (cell with vacuum): from 3.5 min (20 atoms, 15 k-points) to 78 min (40 atoms, 12 k-points) on 16 vCPUs (AMD EPYC), summing to 1.7 h.", "Together these used 34 vCPU-hours.", "These runs were for 3 cuts of its faces together."]}}